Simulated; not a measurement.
{"series": "abstraction by a radical, as the site's atoms change (reaction: SiH₃(g) + Cl* → SiH₃Cl(g); crystal: Ge; face: (001)-2×1; cover of the other sites: Cl)", "what_changes": "the site's atoms", "about": "These values are gathered from the members' own records, and the series may have further members that aren't given here. A pair of members is compared in the methods that have both. The methods disagree on it if two put it in opposite orders, each by more than any stated margin, and it's otherwise too close to tell if one is within that margin. Signs are counted likewise. A percentage is null where the mean size is within the margin. Agreement between methods doesn't show that they're right.", "quantities": [{"quantity": "the reaction energy, in eV", "methods_and_checks": ["Plane-wave PAW DFT on slabs in the DFT code, with no zero-point terms. A learned potential proposed the structures, r²SCAN+rVV10 converged them, and any other method is a single point on those. This sort of step missed our check against measurements. Against 3 measured activation energies for an H atom to take hydrogen from silicon or diamond, with zero-point terms added and the lowest of our mechanisms for each, r²SCAN+rVV10 was off by 0.15 eV on average (131% of their mean size), and too low in each. Most of that error is diamond's, as silicon has almost no barrier. RPBE has no dispersion term, so can put a state that dispersion binds, as it does a large adsorbed molecule, far too high. The methods' agreement is therefore also counted without it. A value “on a cluster” is a hybrid's on the slab, corrected to the named method on a cluster that is cut from it, and so isn't independent of that hybrid's."], "members": [{"member": "at a surface Ge atom", "note": "Its own record lists a doubt.", "r²SCAN+rVV10": -1.04, "CCSD(T) on a cluster": -1.1, "HSE06-D3(BJ)": -1.04, "rev-vdW-DF2": -1.12, "RPBE": -1.26, "ωB97M-V on a cluster": -1.18}, {"member": "at a surface Sn atom next to Ge", "r²SCAN+rVV10": -1.24, "CCSD(T) on a cluster": -1.29, "HSE06-D3(BJ)": -1.24, "rev-vdW-DF2": -1.35, "RPBE": -1.45, "ωB97M-V on a cluster": -1.36}], "agreement": {"margin": 0.03, "all methods but CCSD(T) on a cluster and RPBE and ωB97M-V on a cluster": {"on_each_member's_sign": {"agree": 2, "disagree": 0}, "on_each_pair's_order": {"agree": 1, "disagree": 0}}, "all methods": {"on_each_member's_sign": {"agree": 2, "disagree": 0}, "on_each_pair's_order": {"agree": 1, "disagree": 0}}, "HSE06-D3(BJ) against r²SCAN+rVV10": {"on_each_member's_sign": {"agree": 2, "disagree": 0}, "on_each_pair's_order": {"agree": 1, "disagree": 0}, "mean_difference": 0.0, "mean_absolute_difference_as_percent_of_the_mean_size": 0.0, "mean_absolute_difference_in_changes_between_members_as_percent_of_their_mean_size": 0.0}, "rev-vdW-DF2 against r²SCAN+rVV10": {"on_each_member's_sign": {"agree": 2, "disagree": 0}, "on_each_pair's_order": {"agree": 1, "disagree": 0}, "mean_difference": -0.095, "mean_absolute_difference_as_percent_of_the_mean_size": 8.3, "mean_absolute_difference_in_changes_between_members_as_percent_of_their_mean_size": 15.0}, "CCSD(T) on a cluster against r²SCAN+rVV10": {"on_each_member's_sign": {"agree": 2, "disagree": 0}, "on_each_pair's_order": {"agree": 1, "disagree": 0}, "mean_difference": -0.055, "mean_absolute_difference_as_percent_of_the_mean_size": 4.8, "mean_absolute_difference_in_changes_between_members_as_percent_of_their_mean_size": 5.0}, "RPBE against r²SCAN+rVV10": {"on_each_member's_sign": {"agree": 2, "disagree": 0}, "on_each_pair's_order": {"agree": 1, "disagree": 0}, "mean_difference": -0.215, "mean_absolute_difference_as_percent_of_the_mean_size": 18.9, "mean_absolute_difference_in_changes_between_members_as_percent_of_their_mean_size": 5.0}, "ωB97M-V on a cluster against r²SCAN+rVV10": {"on_each_member's_sign": {"agree": 2, "disagree": 0}, "on_each_pair's_order": {"agree": 1, "disagree": 0}, "mean_difference": -0.13, "mean_absolute_difference_as_percent_of_the_mean_size": 11.4, "mean_absolute_difference_in_changes_between_members_as_percent_of_their_mean_size": 10.0}}}]}